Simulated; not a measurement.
{"formula": "C6H24Cl6N3Sb", "space_group": "P-1", "property": "Mössbauer parameters", "of": {"nucleus": "121Sb"}, "method": {"name": "r²SCAN+rVV10", "program": "dft", "known_error": "In our tests its isomer shifts missed 16 measured ones by 0.5 mm/s on average, and its quadrupole couplings missed 83 measured ones of various elements, three of them Sb's, by 10% in the median."}, "notes": ["The parameters are for atoms at rest. Velocities are for the γ ray of 37.13 keV. The coupling is eQVzz, for the ground level's tabulated quadrupole moment Q of −543 mb (Stone, IAEA, INDC(NDS)-0833, 2021).", "The isomer shift is against InSb, from the density at the nucleus by a straight line that is fitted to the measured shifts of 16 sites. In our tests that line put InSb itself at +0.47 mm/s, and not at zero. How well it ranks similar crystals hasn't been tested.", "Spin–orbit coupling is left out, which can move the gradients at and beside Sb. In our tests it moved some heavy elements' by next to nothing, and Bi's in Bi₂Se₃ by over half.", "The remaining notes are on the crystal's structure and ground state.", "In a crystal of molecules, the gap in r²SCAN+rVV10 was typically 35 to 45% narrower than by G₀W₀ in our tests."], "structure": {"cell": {"a": 9.456, "b": 9.834, "c": 10.833, "alpha": 66.04, "beta": 77.92, "gamma": 77.37}, "sites": [["N", "2i", 0.0494, 0.4227, 0.3526], ["N", "2i", 0.3184, 0.0375, 0.6982], ["N", "2i", 0.4469, 0.5807, 0.6485], ["H", "2i", -0.0034, 0.6618, 0.6502], ["H", "2i", 0.0435, 0.4798, 0.8954], ["H", "2i", 0.0376, 0.509, 0.6157], ["H", "2i", 0.0713, 0.6596, 0.0176], ["H", "2i", 0.0623, 0.3241, 0.847], ["H", "2i", 0.1197, 0.3768, 0.425], ["H", "2i", 0.1828, 0.5842, 0.232], ["H", "2i", 0.1718, 0.0414, 0.8702], ["H", "2i", 0.2046, 0.4269, 0.1841], ["H", "2i", 0.2549, 0.9774, 0.679], ["H", "2i", 0.3082, 0.7756, 0.9212], ["H", "2i", 0.276, 0.5453, 0.8929], ["H", "2i", 0.2945, 0.1495, 0.637], ["H", "2i", 0.326, 0.8501, 0.0405], ["H", "2i", 0.3136, 0.3711, 0.8721], ["H", "2i", 0.3395, 0.1035, 0.8528], ["H", "2i", 0.3713, 0.6755, 0.6419], ["H", "2i", 0.3957, 0.5135, 0.6239], ["H", "2i", 0.3948, 0.3928, 0.9937], ["H", "2i", 0.4256, 0.5928, 0.2159], ["H", "2i", 0.4262, 1.0007, 0.6699], ["H", "2i", 0.4721, 0.8434, 0.9093], ["H", "2i", 0.4598, 0.4183, 0.1946], ["H", "2i", 0.4632, 0.39, 0.4243], ["Sb", "2i", 0.1725, 0.9854, 0.3533], ["C", "2i", 0.0161, 0.5958, 0.1173], ["C", "2i", 0.1254, 0.509, 0.2162], ["C", "2i", 0.2899, 0.0179, 0.8447], ["C", "2i", 0.3533, 0.8617, 0.9341], ["C", "2i", 0.361, 0.4504, 0.8924], ["C", "2i", 0.491, 0.5021, 0.7875], ["Cl", "2i", 0.0289, 0.8102, 0.3318], ["Cl", "2i", 0.1431, 0.8029, 0.6681], ["Cl", "2i", 0.2007, 0.1277, 0.1107], ["Cl", "2i", 0.2612, 0.4036, 0.5648], ["Cl", "2i", 0.3613, 0.1535, 0.3692], ["Cl", "2i", 0.3913, 0.8066, 0.3364]], "relaxed_in": "r²SCAN+rVV10", "starting_structure": "a calculated one from the Materials Project"}, "values": {"sites": {"Sb": {"isomer_shift_mm_per_s": -7.52, "quadrupole_coupling_mm_per_s": 7.44, "Vzz_1e21_V_per_m2": -17.0, "asymmetry": 0.24, "Vzz_axis": "at 48° to its shortest bond (to Cl)"}}}, "ground_state": {"method": "r²SCAN+rVV10", "program": "dft", "energy_above_hull_meV_per_atom": 38, "magnetic_order": "none"}, "notes_on_the_results": {"notes": ["By Löwdin's projections, Sb's valence shell holds 1.89 s and 2.04 p electrons, of which the p orbital along the axis of Vzz holds 0.77 electrons, and the two across it 0.63 each on average. These counts move charge from anions to cations, so they compare only between sites with like neighbours, and to about 0.03 electron. In our tests an imbalance of under 0.2 electron followed the gradient poorly. In a few test crystals an s electron was worth about −19 mm/s of shift, and a p electron +1."]}, "run_times": {"this_property": ["r²SCAN+rVV10 single point with electric field gradients (80 atoms, 48 k-points): 44 s on 16 vCPUs (Intel Xeon).", "r²SCAN+rVV10 single point (80 atoms, 48 k-points): 82 s on 16 vCPUs (Intel Xeon).", "Together these used 34 vCPU-minutes."]}}